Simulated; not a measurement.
{"material": "amorphous SiO₂/largely crystalline HfO₂ with an oxide layer of 50% Mg and 50% Sc", "family": "dipole layers between amorphous silica and largely crystalline hafnia", "design": {"dopant": "Sc", "codopant": "Mg", "share": 50}, "added_cations_1e14_per_cm2": {"Mg": 3.63, "Sc": 3.63}, "method": "Learned potentials made this structure. NEP89 quenched the two films, and PET-MAD relaxed them, and then, with every mass set to 25 u, melted the middle of the stack at 5000 K, held it at 3200 K for 4.5 ps, cooled it to 1400 K in 9 ps and then to 100 K, and relaxed it. r²SCAN at 500 eV (PAW, Γ point, dipole correction) then relaxed it for up to 12 steps, towards 0.12 eV/Å. Atoms tagged 0 stayed where the potentials put them, and those tagged 2 moved as one body. The undoped stacks' and crystalline oxides' values were calculated beforehand in the DFT code, with the same PAW files. A threshold shift is the vacuum step of a blank, which is the same stack with a layer of HfO₂, less this stack's.", "check_against_measurements": "This method missed its check: for six elements, differences between mean shifts were 0.32 V off, where 0.25 was allowed and predicting no change gives 0.44. That supports a large change's direction, and not its size. The other quantities are unchecked. Measured with Sc alone, in other stacks: −0.05 V for a whole film of its oxide, with fixed charge taken out (Adachi et al., ECS Transactions 11(4), 157, 2007).", "limits": "There is no silicon channel, gate metal or fixed charge, and the layer was put at the interface by hand. The potentials have no explicit long-range electrostatics. PET-MAD's energies favour large dipoles more than r²SCAN's do, so it probably exaggerates differences between layers. The slab's free faces can set its gap. The melt's height is fixed by an assumed volume for each oxide, which the added thickness mostly repeats.", "note": "This is one small glass. Its step scatters from glass to glass by 0.6 to 1.2 V, depending on the layer, so only the mean of many is a prediction. A state's shares are as the DFT code divides it among the atoms, and another division would give other shares.", "zero_of_the_shifts": "The blank only adds HfO₂ to HfO₂, which should shift nothing, yet its vacuum step lies 0.26 ± 0.05 V from that of the stack with no layer, for an unknown cause. So the zero of these shifts is unsure by about that much, and those from the blank were mostly more negative than the measured ones.", "threshold_shift_of_all_cells_V": {"mean": -0.277, "standard_error": 0.072, "cells": 128, "mean_from_the_stack_with_no_layer": -0.012}, "r2SCAN": {"vacuum_step_hafnia_less_silica_eV": -1.053, "slab_gap_eV": 3.345, "highest_filled_state_shares": {"Si": 0.02, "O": 0.95, "Hf": 0.01, "Mg": 0.02, "Sc": 0.0}, "lowest_empty_state_shares": {"Si": 0.01, "O": 0.33, "Hf": 0.24, "Mg": 0.01, "Sc": 0.41}, "threshold_shift_V": -1.039, "largest_force_left_eV_per_angstrom": 0.649, "dopants": {"Mg": {"effective_coordination_number": 3.75, "oxygen_bond_angstrom": 1.967, "share_of_its_oxygens_on_Si": 0.62, "share_of_its_oxygens_on_Hf": 0.38}, "Sc": {"effective_coordination_number": 4.94, "oxygen_bond_angstrom": 2.059, "share_of_its_oxygens_on_Si": 0.25, "share_of_its_oxygens_on_Hf": 0.81}}, "Si_O_Si_bridges": 42, "oxygens_on_one_Si": 12, "O_O_bonds": 0}, "structure_from_the_learned_potentials": {"cell_angstrom": [10.5, 10.5, 28.0], "elements": "Si O Si Si Si O O O O Si O O Si O O O O O Si O O Si O O Si Si O Si O Si O O O O Si O O Si O Si O O O Si Si O Si Si Si O Si O O O Si O O O O O O O O Si O O O O O Si O O O Hf Hf Hf Hf Hf Hf O Hf O Hf O O O O O Hf Hf O O O O Hf O O O Hf O O O O O Hf O O O O Hf Hf Hf Hf O O O O O O O O Hf O Hf O O O Hf O O O O Hf O O O O Hf O Hf O O Hf O O Mg Mg Sc O O O O Sc Mg O O Sc Mg O O O Sc", "tags": "111101100011101111100011001001100010010001111001001111000110010000110111121221211111212122211222211112121211212212112211112112211122112222221222111111111111111111", "positions_angstrom": [[8.243, 8.61, 11.918], [10.167, 2.014, 11.647], [8.609, 6.52, 14.108], [2.376, 7.368, 9.283], [8.864, 7.868, 6.183], [2.1, 4.092, 14.006], [1.7, 6.118, 10.011], [5.533, 2.681, 6.52], [7.373, 4.471, 5.88], [2.384, 2.802, 8.736], [4.647, 8.323, 12.306], [9.119, 3.759, 10.042], [3.454, 3.517, 13.386], [10.433, 10.126, 8.411], [4.7, 10.297, 10.528], [8.781, 1.023, 9.683], [9.45, 9.826, 11.786], [3.048, 1.512, 9.446], [8.407, 7.339, 9.28], [9.747, 3.645, 5.231], [7.304, 3.575, 8.324], [9.928, 2.061, 5.611], [3.764, 1.9, 13.581], [7.056, 9.043, 12.942], [4.35, 5.27, 8.64], [6.373, 3.944, 7.03], [2.73, 8.57, 10.309], [0.784, 9.171, 7.399], [3.167, 4.187, 8.521], [0.451, 6.301, 11.018], [0.268, 4.765, 11.613], [6.188, 0.344, 5.501], [8.029, 0.079, 7.347], [1.421, 7.861, 8.084], [10.488, 3.378, 10.787], [2.064, 2.247, 7.272], [4.922, 0.519, 7.854], [5.069, 3.639, 10.972], [10.311, 8.581, 6.262], [8.949, 4.845, 6.013], [3.718, 6.763, 8.719], [9.875, 7.027, 9.98], [8.87, 7.318, 12.608], [8.458, 4.539, 8.842], [4.569, 0.988, 9.411], [1.906, 10.106, 6.715], [2.13, 1.106, 6.139], [8.977, 0.918, 11.298], [5.07, 1.144, 6.354], [5.334, 5.141, 7.371], [5.578, 8.74, 13.584], [5.431, 7.875, 14.927], [5.353, 2.258, 10.067], [7.714, 5.889, 9.321], [7.746, 10.481, 5.741], [3.649, 1.097, 5.555], [9.071, 6.394, 5.508], [5.157, 4.924, 10.004], [3.612, 3.672, 11.725], [9.815, 1.931, 7.24], [0.899, 1.515, 5.14], [5.215, 10.286, 14.092], [9.45, 4.824, 7.57], [9.256, 0.728, 8.179], [8.181, 7.773, 7.668], [7.981, 8.925, 5.301], [0.944, 7.159, 12.275], [7.615, 1.088, 12.069], [8.751, 1.072, 5.024], [3.709, 9.296, 11.382], [7.749, 8.382, 10.359], [1.09, 3.097, 9.654], [5.183, 9.155, 18.497], [7.058, 9.184, 22.547], [5.453, 7.829, 16.921], [8.808, 6.6, 21.448], [5.305, 1.348, 21.446], [3.543, 5.233, 18.795], [5.306, 6.598, 21.449], [7.037, 6.652, 17.306], [6.913, 5.288, 18.87], [1.844, 3.99, 18.67], [8.716, 2.305, 17.487], [7.155, 5.903, 14.089], [1.804, 10.479, 22.917], [8.768, 7.76, 15.215], [0.061, 5.191, 20.969], [1.903, 6.397, 19.369], [0.057, 9.187, 22.548], [1.806, 6.598, 21.453], [0.053, 10.441, 20.964], [1.951, 9.103, 18.626], [3.843, 3.955, 17.064], [3.554, 10.436, 20.962], [0.057, 3.935, 22.55], [7.057, 2.461, 21.158], [1.804, 2.785, 22.973], [5.298, 6.451, 19.296], [8.877, 7.78, 17.161], [6.494, 2.175, 14.572], [8.773, 6.142, 19.278], [8.808, 8.036, 22.975], [5.362, 1.117, 19.371], [5.306, 10.477, 22.918], [7.021, 10.254, 18.758], [0.057, 7.717, 21.158], [1.803, 1.45, 15.601], [9.742, 5.453, 14.343], [8.804, 10.477, 22.922], [3.545, 10.348, 18.853], [8.808, 1.349, 21.447], [3.557, 9.184, 22.546], [0.203, 10.155, 18.812], [1.806, 8.038, 22.976], [6.745, 1.209, 17.282], [0.098, 1.239, 17.562], [7.058, 10.434, 20.962], [3.556, 7.711, 21.16], [7.12, 9.246, 16.854], [8.579, 1.23, 19.221], [2.002, 6.664, 15.188], [5.261, 2.639, 17.831], [0.056, 2.469, 21.155], [2.92, 0.18, 14.504], [0.124, 6.72, 17.391], [7.057, 7.711, 21.159], [8.803, 5.227, 22.919], [1.89, 7.862, 16.686], [1.844, 1.087, 19.331], [0.07, 9.201, 16.866], [5.306, 2.785, 22.972], [3.552, 5.184, 20.966], [0.208, 5.29, 18.814], [5.193, 3.947, 19.278], [7.054, 5.185, 20.964], [3.555, 2.462, 21.159], [5.304, 5.226, 22.922], [3.555, 3.933, 22.549], [8.808, 2.786, 22.975], [1.804, 1.35, 21.444], [3.7, 1.305, 17.479], [5.307, 8.036, 22.973], [7.056, 3.933, 22.547], [1.806, 5.228, 22.929], [2.707, 10.012, 12.422], [3.324, 5.194, 15.493], [6.445, 4.199, 13.969], [7.0, 0.478, 15.439], [1.057, 9.849, 14.271], [7.122, 3.689, 17.621], [3.683, 6.713, 17.207], [9.854, 3.846, 17.748], [5.865, 1.539, 12.853], [0.998, 5.676, 13.78], [6.151, 3.473, 12.138], [3.184, 9.332, 16.072], [1.932, 2.329, 17.531], [0.872, 9.075, 12.538], [8.818, 1.251, 15.689], [4.553, 4.405, 14.203], [8.835, 9.138, 18.824], [0.106, 0.358, 15.645]]}, "structure_after_r2SCAN": {"cell_angstrom": [10.5, 10.5, 28.0], "elements": "Si O Si Si Si O O O O Si O O Si O O O O O Si O O Si O O Si Si O Si O Si O O O O Si O O Si O Si O O O Si Si O Si Si Si O Si O O O Si O O O O O O O O Si O O O O O Si O O O Hf Hf Hf Hf Hf Hf O Hf O Hf O O O O O Hf Hf O O O O Hf O O O Hf O O O O O Hf O O O O Hf Hf Hf Hf O O O O O O O O Hf O Hf O O O Hf O O O O Hf O O O O Hf O Hf O O Hf O O Mg Mg Sc O O O O Sc Mg O O Sc Mg O O O Sc", "tags": "111101100011101111100011001001100010010001111001001111000110010000110111121221211111212122211222211112121211212212112211112112211122112222221222111111111111111111", "positions_angstrom": [[8.335, 8.582, 11.832], [10.189, 2.015, 11.649], [8.608, 6.551, 13.929], [2.385, 7.384, 9.276], [8.864, 7.868, 6.183], [2.066, 4.126, 13.729], [1.719, 6.128, 9.998], [5.533, 2.681, 6.52], [7.373, 4.471, 5.88], [2.384, 2.802, 8.736], [4.728, 8.307, 12.097], [9.104, 3.735, 10.032], [3.452, 3.613, 13.157], [10.433, 10.126, 8.411], [4.751, 10.379, 10.52], [8.79, 1.008, 9.696], [9.532, 9.818, 11.803], [3.055, 1.522, 9.456], [8.415, 7.339, 9.245], [9.747, 3.645, 5.231], [7.304, 3.575, 8.324], [9.928, 2.061, 5.611], [3.845, 2.012, 13.342], [7.149, 8.969, 12.862], [4.35, 5.27, 8.64], [6.373, 3.944, 7.03], [2.743, 8.636, 10.257], [0.784, 9.171, 7.399], [3.167, 4.187, 8.521], [0.422, 6.318, 10.942], [0.238, 4.788, 11.562], [6.188, 0.344, 5.501], [8.029, 0.079, 7.347], [1.421, 7.861, 8.084], [10.479, 3.38, 10.768], [2.064, 2.247, 7.272], [4.922, 0.519, 7.854], [5.132, 3.71, 10.84], [10.311, 8.581, 6.262], [8.949, 4.845, 6.013], [3.718, 6.763, 8.719], [9.905, 7.013, 9.849], [8.918, 7.194, 12.356], [8.455, 4.543, 8.843], [4.578, 1.027, 9.374], [1.906, 10.106, 6.715], [2.13, 1.106, 6.139], [9.024, 0.889, 11.307], [5.07, 1.144, 6.354], [5.334, 5.141, 7.371], [5.631, 8.712, 13.4], [5.265, 7.878, 14.697], [5.396, 2.303, 9.962], [7.717, 5.893, 9.333], [7.746, 10.481, 5.741], [3.649, 1.097, 5.555], [9.071, 6.394, 5.508], [5.247, 5.016, 9.942], [3.646, 3.711, 11.499], [9.815, 1.931, 7.24], [0.899, 1.515, 5.14], [5.313, 10.322, 13.81], [9.45, 4.824, 7.57], [9.256, 0.728, 8.179], [8.181, 7.773, 7.668], [7.981, 8.925, 5.301], [0.944, 7.17, 12.184], [7.677, 1.033, 12.124], [8.751, 1.072, 5.024], [3.758, 9.337, 11.311], [7.817, 8.448, 10.278], [1.069, 3.088, 9.627], [5.259, 9.509, 18.241], [7.096, 9.65, 21.893], [5.334, 8.086, 16.735], [8.846, 7.066, 20.794], [5.344, 1.814, 20.791], [3.517, 5.512, 18.193], [5.344, 7.063, 20.795], [7.053, 6.929, 16.736], [7.026, 5.544, 18.165], [1.699, 4.423, 17.85], [8.683, 2.678, 16.842], [7.123, 6.023, 13.859], [1.843, 10.944, 22.262], [8.868, 7.908, 14.838], [0.099, 5.657, 20.314], [1.956, 6.778, 18.764], [0.096, 9.652, 21.893], [1.844, 7.064, 20.798], [0.092, 10.906, 20.309], [1.82, 9.557, 18.011], [3.763, 4.147, 16.504], [3.593, 10.901, 20.307], [0.096, 4.4, 21.895], [7.096, 2.927, 20.503], [1.843, 3.25, 22.319], [5.359, 6.809, 18.587], [8.802, 8.12, 16.825], [6.344, 2.294, 14.322], [8.775, 6.79, 18.634], [8.846, 8.501, 22.32], [5.32, 1.569, 18.698], [5.344, 10.942, 22.264], [7.032, 10.607, 18.242], [0.096, 8.182, 20.503], [1.831, 1.657, 15.0], [9.674, 5.425, 14.282], [8.843, 10.943, 22.268], [3.536, 10.657, 18.113], [8.846, 1.814, 20.793], [3.596, 9.65, 21.892], [0.126, 10.706, 18.202], [1.845, 8.504, 22.322], [6.903, 1.499, 16.757], [0.122, 1.816, 16.87], [7.097, 10.9, 20.308], [3.594, 8.176, 20.506], [7.074, 9.5, 16.391], [8.712, 1.629, 18.595], [1.992, 6.903, 14.718], [5.32, 2.933, 17.119], [0.095, 2.934, 20.5], [3.212, 0.368, 14.47], [0.164, 7.178, 16.841], [7.096, 8.177, 20.504], [8.842, 5.692, 22.265], [1.75, 8.276, 16.068], [1.982, 1.562, 18.6], [-0.197, 9.694, 16.408], [5.345, 3.25, 22.318], [3.591, 5.649, 20.312], [0.197, 5.741, 18.24], [5.276, 4.312, 18.556], [7.093, 5.651, 20.31], [3.594, 2.927, 20.504], [5.343, 5.692, 22.267], [3.594, 4.399, 21.895], [8.847, 3.251, 22.321], [1.842, 1.816, 20.79], [3.843, 1.498, 16.553], [5.345, 8.501, 22.318], [7.095, 4.398, 21.893], [1.845, 5.693, 22.274], [2.815, 10.042, 12.427], [3.521, 5.706, 15.039], [6.462, 4.283, 13.79], [7.128, 0.591, 14.955], [1.454, 9.65, 14.484], [6.999, 4.034, 16.7], [3.624, 6.905, 16.686], [9.328, 4.353, 17.7], [5.834, 1.627, 12.561], [0.912, 5.651, 13.612], [6.252, 3.544, 11.954], [3.582, 9.519, 16.099], [2.105, 2.731, 16.786], [1.123, 8.967, 12.675], [8.858, 1.552, 15.032], [4.554, 4.573, 13.863], [8.802, 9.566, 18.399], [0.116, 0.695, 15.114]]}, "run_times": ["melt and quench of 2 cells with the learned potential PET-MAD, 64 runs (162 atoms): 2,001 to 4,975 s each on 4 vCPUs (AMD EPYC, Intel Xeon).", "r²SCAN relaxation, 128 runs (162 atoms): 108 to 693 s each on 16 vCPUs (AMD EPYC, Intel Xeon).", "HSE06 single point, 4 runs (162 atoms): 415 to 692 s each on 16 vCPUs (AMD EPYC)."]}